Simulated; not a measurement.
{"material": "amorphous Hf₀.₇Si₀.₃O₁.₄₅N₀.₃₆ on GaN", "family": "amorphous insulators on GaN and silicon carbide", "design": {"channel": "GaN", "host": "Hf", "guest": "Si", "share": 0.3, "nitrogen": 0.2}, "what": "one cell of amorphous Hf₀.₇Si₀.₃O₁.₄₅N₀.₃₆", "formula": "Hf26N14O53Si11", "method": "Quenched from the melt with the learned potential PET-MAD, which also gave the vibrations, and relaxed with its cell in r²SCAN (our DFT code). The gap with vibrations is from one snapshot, so its difference from the gap at rest is noisy. A gap is at Γ. It passes over one filled level for every 20 anions, and up to as many empty ones that are spread over fewer than ten atoms. The optical permittivity is from r²SCAN in VASP.", "check_against_measurements": {"summary": "Barriers for holes were compared with 18 photoemission values from three groups, mostly of simple oxides on GaN. A change of insulator within one group's values was 0.63 eV off, against 1.03 eV for predicting no change, but among the metal oxides alone it was hardly better than predicting no change. Barriers for electrons failed the same check (1.6 eV off, no better than no change), and oxynitrides, the interface's own dipole and the other properties are unchecked.", "properties": {"barrier for holes": {"bar": "missed, with an error in a change of 0.63 eV, where 0.5 was allowed and predicting no change gives 1.03", "least_change_taken_as_resolved": "0.65 eV"}}, "failed": {"barrier for electrons": "an error in a change of 1.63 eV, against a bar of 0.50 and 1.60 for predicting no change"}}, "known_limit": "Against 12 measured cases on GaN and SiC, ten of this method's conduction edges were within about 0.8 eV, as often high as low. MgO's was about 3 eV too low, and that of an oxide of Al and Ti 1.5 eV too high. So a change in the barrier for electrons between insulators was no better than predicting none.", "caveats": ["By our own rule, a cell is partly crystallised if its cations' strongest Bragg peak is over half a perfect crystal's. Glassy ones have 0.15 to 0.4 of it, and some lie between.", "The hybrid's gaps of these glasses can miss those of real films by about 2 eV either way. Silica's is 9.9 eV against a measured 8.9 (Afanas'ev and Stesmans, 2000), and MgO's barriers on GaN are 2.3 eV for holes and 0.1 for electrons, against a measured 1.2 and 2.8 (Supardan and colleagues, 2019)."], "quench_ps": 13.8, "partly_crystallised": false, "density_g_cm3": 7.202, "optical_permittivity_zz": 3.997, "gap_ev": {"r2scan": 3.85, "hse06": 4.75, "dielectric_dependent_pbe0": 5.5, "dielectric_dependent_pbe0_with_vibrations": 5.088}, "cations": {"Hf": {"anions_around": 6.0, "median_bond_angstrom": 2.126}, "Si": {"anions_around": 3.909, "median_bond_angstrom": 1.653}}, "largest_force_left_ev_angstrom": 0.037, "structure_from_learned_potential": {"lattice_angstrom": [[11.146, 0.0, 0.0], [0.0, 11.146, 0.0], [0.0, 0.0, 11.146]], "sites_fractional": [["O", 0.4411, 0.5295, 0.5297], ["O", 0.7889, 0.6368, 0.1832], ["O", 0.0525, 0.6328, 0.5986], ["O", 0.0999, 0.2755, 0.8143], ["N", 0.7004, 0.2564, 0.487], ["O", 0.1477, 0.877, 0.508], ["Si", 0.785, 0.3593, 0.9664], ["Si", 0.0038, 0.1882, 0.8872], ["Hf", 0.7067, 0.6199, 0.3447], ["O", 0.7195, 0.8116, 0.389], ["Hf", 0.5845, 0.412, 0.5145], ["O", 0.7999, 0.7486, 0.6086], ["N", 0.5509, 0.692, 0.2781], ["Si", 0.8414, 0.7895, 0.4743], ["Si", 0.0669, 0.0652, 0.1059], ["O", 0.3004, 0.6769, 0.6732], ["Hf", 0.3781, 0.3344, 0.2356], ["O", 0.3438, 0.686, 0.0084], ["O", 0.1037, 0.9399, 0.0373], ["O", 0.494, 0.2864, 0.6402], ["Hf", 0.6148, 0.1619, 0.3564], ["Hf", 0.8534, 0.9772, 0.6911], ["Hf", 0.6491, 0.1417, 0.6522], ["O", 0.1472, 0.525, 0.3574], ["N", 0.6418, 0.3163, 0.9315], ["N", 0.9056, 0.391, 0.3701], ["Hf", 0.045, 0.9774, 0.3997], ["O", 0.9893, 0.8534, 0.722], ["O", 0.0001, 0.1339, 0.4646], ["N", 0.9041, 0.675, 0.3913], ["Hf", 0.4153, 0.9432, 0.4704], ["O", 0.5315, 0.7135, 0.6481], ["O", 0.2083, 0.338, 0.1594], ["O", 0.2861, 0.0533, 0.4114], ["Si", 0.8405, 0.9992, 0.192], ["N", 0.5769, 0.085, 0.8419], ["Hf", 0.6239, 0.851, 0.2359], ["N", 0.8299, 0.1596, 0.669], ["O", 0.3895, 0.7712, 0.4817], ["Hf", 0.1346, 0.7723, 0.6518], ["N", 0.7926, 0.3631, 0.1287], ["O", 0.4729, 0.2989, 0.4008], ["O", 0.4255, 0.522, 0.8425], ["Si", 0.902, 0.4082, 0.2251], ["Hf", 0.5233, 0.1969, 0.9998], ["Hf", 0.3552, 0.2098, 0.5271], ["Hf", 0.997, 0.8639, 0.9033], ["O", 0.4447, 0.8805, 0.8719], ["O", 0.1817, 0.4779, 0.7488], ["O", 0.6819, 0.7213, 0.8519], ["Si", 0.1281, 0.3594, 0.6917], ["O", 0.7435, 0.9249, 0.1104], ["Hf", 0.1758, 0.5324, 0.181], ["Hf", 0.8905, 0.2548, 0.521], ["N", 0.5091, 0.9768, 0.3064], ["N", 0.1194, 0.0757, 0.2449], ["O", 0.3557, 0.0417, 0.6271], ["O", 0.0953, 0.1812, 0.0105], ["O", 0.257, 0.2621, 0.3687], ["O", 0.6415, 0.4471, 0.3143], ["O", 0.8884, 0.2683, 0.9196], ["O", 0.8079, 0.496, 0.9212], ["Hf", 0.2802, 0.8627, 0.9782], ["Hf", 0.4752, 0.6344, 0.1245], ["O", 0.9207, 0.0811, 0.1012], ["O", 0.901, 0.9192, 0.5061], ["O", 0.5277, 0.0918, 0.5025], ["Si", 0.413, 0.6637, 0.5784], ["O", 0.0118, 0.3786, 0.6011], ["Hf", 0.6303, 0.9095, 0.9257], ["Si", 0.651, 0.3981, 0.1768], ["O", 0.598, 0.5054, 0.0911], ["O", 0.9956, 0.4917, 0.1574], ["O", 0.3914, 0.2394, 0.8622], ["O", 0.2002, 0.4845, 0.9846], ["O", 0.637, 0.4603, 0.6978], ["O", 0.5342, 0.0232, 0.0724], ["Si", 0.245, 0.1354, 0.2923], ["O", 0.6816, 0.9717, 0.6393], ["N", 0.9371, 0.9034, 0.261], ["Hf", 0.9564, 0.7325, 0.1954], ["O", 0.596, 0.7679, 0.0585], ["Hf", 0.7628, 0.6501, 0.9995], ["O", 0.5747, 0.2698, 0.1879], ["O", 0.3492, 0.892, 0.1458], ["O", 0.2847, 0.0383, 0.9287], ["O", 0.7565, 0.0786, 0.2831], ["O", 0.7984, 0.9257, 0.859], ["Hf", 0.2406, 0.3121, 0.9832], ["Hf", 0.0094, 0.5326, 0.4588], ["Si", 0.4287, 0.0076, 0.1779], ["Hf", 0.6816, 0.6433, 0.6876], ["O", 0.2302, 0.2835, 0.6215], ["Hf", 0.515, 0.3819, 0.8037], ["O", 0.9895, 0.0548, 0.8389], ["O", 0.1278, 0.7018, 0.1734], ["N", 0.3605, 0.1418, 0.1924], ["O", 0.3616, 0.5166, 0.2135], ["O", 0.4077, 0.3363, 0.051], ["Hf", 0.2645, 0.6022, 0.8531], ["O", 0.6966, 0.5568, 0.5124], ["Hf", 0.4028, 0.0446, 0.8016], ["N", 0.1658, 0.7723, 0.8552], ["N", 0.9146, 0.7428, 0.0102]]}, "structure_after_r2scan": {"lattice_angstrom": [[11.407, 0.22, -0.011], [0.22, 10.973, -0.113], [-0.011, -0.113, 11.046]], "sites_fractional": [["O", 0.4408, 0.5321, 0.5266], ["O", 0.7851, 0.6419, 0.1769], ["O", 0.0622, 0.6354, 0.5882], ["O", 0.1003, 0.2739, 0.8157], ["N", 0.6983, 0.252, 0.4872], ["O", 0.1411, 0.8853, 0.5109], ["Si", 0.7818, 0.362, 0.9641], ["Si", 0.0054, 0.1916, 0.8884], ["Hf", 0.7117, 0.6149, 0.343], ["O", 0.7223, 0.809, 0.3914], ["Hf", 0.5844, 0.4139, 0.5119], ["O", 0.8012, 0.7431, 0.6099], ["N", 0.5568, 0.6958, 0.2813], ["Si", 0.8425, 0.7845, 0.4758], ["Si", 0.0638, 0.0694, 0.1123], ["O", 0.3024, 0.6784, 0.6752], ["Hf", 0.3777, 0.3344, 0.2402], ["O", 0.3361, 0.69, 0.0126], ["O", 0.1068, 0.9444, 0.0381], ["O", 0.4962, 0.293, 0.6396], ["Hf", 0.6119, 0.1557, 0.3576], ["Hf", 0.858, 0.979, 0.6933], ["Hf", 0.6504, 0.1432, 0.6541], ["O", 0.1462, 0.512, 0.3516], ["N", 0.645, 0.315, 0.927], ["N", 0.8979, 0.3937, 0.3695], ["Hf", 0.0375, 0.9747, 0.3982], ["O", 0.99, 0.8479, 0.7237], ["O", 0.9854, 0.1326, 0.4658], ["N", 0.904, 0.6677, 0.3885], ["Hf", 0.4234, 0.9383, 0.4715], ["O", 0.5256, 0.7308, 0.6316], ["O", 0.2123, 0.3311, 0.1615], ["O", 0.2953, 0.0509, 0.4149], ["Si", 0.8402, 0.9926, 0.1853], ["N", 0.5754, 0.0774, 0.8403], ["Hf", 0.6338, 0.8505, 0.2344], ["N", 0.8255, 0.1659, 0.6757], ["O", 0.3698, 0.771, 0.4742], ["Hf", 0.1379, 0.774, 0.6495], ["N", 0.7891, 0.3663, 0.1268], ["O", 0.4746, 0.2971, 0.4005], ["O", 0.4264, 0.5316, 0.8441], ["Si", 0.8996, 0.4075, 0.2221], ["Hf", 0.5329, 0.1975, 0.9968], ["Hf", 0.3602, 0.2104, 0.5297], ["Hf", 0.0019, 0.8613, 0.9053], ["O", 0.4321, 0.8857, 0.8753], ["O", 0.1759, 0.4824, 0.7483], ["O", 0.678, 0.7337, 0.8459], ["Si", 0.1277, 0.3592, 0.6945], ["O", 0.7483, 0.9196, 0.097], ["Hf", 0.1761, 0.5253, 0.1738], ["Hf", 0.882, 0.2591, 0.5274], ["N", 0.513, 0.9734, 0.3078], ["N", 0.12, 0.0781, 0.2517], ["O", 0.3622, 0.0397, 0.6296], ["O", 0.0865, 0.1858, 0.0178], ["O", 0.2598, 0.2639, 0.3757], ["O", 0.6388, 0.4447, 0.3169], ["O", 0.89, 0.2744, 0.9172], ["O", 0.7978, 0.4997, 0.9185], ["Hf", 0.2811, 0.8701, 0.9788], ["Hf", 0.4715, 0.6399, 0.1305], ["O", 0.9193, 0.0831, 0.1071], ["O", 0.9009, 0.914, 0.5064], ["O", 0.5288, 0.0911, 0.5062], ["Si", 0.4073, 0.6692, 0.574], ["O", 0.013, 0.3775, 0.6027], ["Hf", 0.6367, 0.9115, 0.9248], ["Si", 0.6482, 0.3941, 0.1777], ["O", 0.5851, 0.4998, 0.0959], ["O", 0.9934, 0.4882, 0.1566], ["O", 0.4015, 0.2467, 0.8569], ["O", 0.2094, 0.471, 0.9824], ["O", 0.6331, 0.4694, 0.6986], ["O", 0.5378, 0.0237, 0.0752], ["Si", 0.2458, 0.134, 0.2981], ["O", 0.6921, 0.973, 0.6355], ["N", 0.9367, 0.8973, 0.2558], ["Hf", 0.9558, 0.7208, 0.1926], ["O", 0.5962, 0.7656, 0.0584], ["Hf", 0.7641, 0.6604, 0.995], ["O", 0.5809, 0.263, 0.1871], ["O", 0.3578, 0.8907, 0.1447], ["O", 0.2857, 0.0674, 0.9396], ["O", 0.7483, 0.0635, 0.279], ["O", 0.801, 0.931, 0.8598], ["Hf", 0.248, 0.2887, 0.9854], ["Hf", 0.0148, 0.5251, 0.4568], ["Si", 0.4333, 0.007, 0.1792], ["Hf", 0.6724, 0.6524, 0.6797], ["O", 0.2324, 0.2806, 0.6269], ["Hf", 0.5171, 0.3894, 0.8028], ["O", 0.9921, 0.0557, 0.8383], ["O", 0.1247, 0.6974, 0.1721], ["N", 0.3587, 0.1395, 0.1988], ["O", 0.3579, 0.519, 0.2114], ["O", 0.4081, 0.3239, 0.0567], ["Hf", 0.2623, 0.5999, 0.8574], ["O", 0.6942, 0.5563, 0.5118], ["Hf", 0.4011, 0.0504, 0.8055], ["N", 0.1684, 0.7767, 0.856], ["N", 0.9192, 0.737, 0.0056]]}, "run_times": ["r²SCAN and HSE06 on the channel's crystal in our DFT code (4 atoms): 11 s on 16 vCPUs (Intel Xeon).", "melt, quench and vibrations of the glass with PET-MAD, 6 runs (104 atoms): 2,120 to 2,513 s each on 4 vCPUs (AMD EPYC).", "r²SCAN relaxation of the glass in our DFT code, 6 runs (104 atoms): 270 to 1,382 s each on 16 vCPUs (Intel Xeon).", "levels of the glass in our DFT code, once with HSE06 and twice with dielectric-dependent PBE0, 6 runs (104 atoms): 652 to 1,276 s each on 16 vCPUs (Intel Xeon).", "melt and quench of the insulator on the channel with PET-MAD, 10 runs (289 atoms): 601 to 1,875 s each on 16 vCPUs (AMD EPYC, Intel Xeon).", "r²SCAN relaxation of the stack in our DFT code, 10 runs (379 atoms): 541 to 1,577 s each on 16 vCPUs (Intel Xeon)."]}